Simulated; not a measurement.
{"formula": "CsCaI3", "space_group": "Pnma", "property": "large polarons", "method": {"name": "r²SCAN+rVV10, by Fröhlich's model and Feynman's solution of it, from the band masses, the Born charges and the vibrations at Γ, with the response to a field in r²SCAN", "program": "dft", "known_error": "In our tests on six simple semiconductors and halides, the electrons' coupling lay within 20% of the value that follows from measurements in five (listed by Devreese, arXiv:cond-mat/0004497) and was half of it in CuCl (whose measured phonon we took from memory), and holes, edges of d or f bands and compounds of Pb, Bi or Po weren't tested."}, "notes": ["Spin–orbit coupling is left out. Where an edge is made of the levels of I, other than s levels, it can change that carrier's mass severalfold, and the other values change with the mass.", "Masses are in electron masses, at the polar phonons' energy from each band edge, and α is the Fröhlich coupling. The model leaves out short-range forces, which can trap a carrier whatever its α.", "Here k is in the reciprocal vectors of the cell that is given.", "The remaining notes are on the crystal's structure and ground state.", "The gap of a halide in r²SCAN+rVV10 is typically 25 to 35% too narrow, by our tests.", "With spin–orbit coupling a gap in r²SCAN+rVV10 is usually too narrow, so it needn't be nearer the real one than the gap without."], "caution": "The crystal's structure or ground state is in some doubt; see the notes after the results.", "values": {"electron_frohlich_coupling": 4.19, "electron_polaron_binding_meV": 73, "electron_polaron_mass_m_e": 2.5, "hole_frohlich_coupling": null, "hole_polaron_binding_meV": null, "hole_polaron_mass_m_e": null, "mean_longitudinal_polar_phonon_meV": 16}, "structure": {"cell": {"a": 8.679, "b": 12.232, "c": 8.396}, "sites": [["Cs", "4c", 0.0621, 0.25, 0.4795], ["Ca", "4a", 0, 0, 0], ["I", "4c", 0.5009, 0.25, 0.5619], ["I", "8d", 0.2012, 0.5307, 0.6986]], "relaxed_in": "r²SCAN+rVV10", "starting_structure": "a calculated one from the Materials Cloud three-dimensional crystals database, as copied in the data set Massive Atomic Diversity"}, "ground_state": {"method": "r²SCAN+rVV10", "program": "dft", "energy_above_hull_meV_per_atom": 15, "magnetic_order": "none"}, "notes_on_the_results": {"notes": ["ε∞ is 3.34 and ε₀ is 6.77, and 1/ε∞ − 1/ε₀, as a mean over directions, is 0.152. The longitudinal polar modes that screen most lie between 8 and 25 meV. One mean stands for them only roughly.", "Electrons, at Γ: the conductivity mass is 0.83, and α uses ⟨√m⟩² = 0.85, over 2 bands. Summed over the polar modes, α is 4.19, and with a mean phonon of 16 meV the length √(ħ/2mω) is 16.6 Å. The polaron is bound by 73.0 meV, and its mass is 2.5. With the band's anisotropy, the coupling adds to the polaron's mass, to first order, as α = 4.69 would in a round band. The bands' mixing, which is left out, would make the polaron heavier. By direction and band, the masses run from about 0.53 to 2.8 or more, so one mass stands for them only roughly. The band is no ellipsoid, and by a rough estimate its warping could change the polaron's mass by a tenth to a fifth. Another valley at the zone-boundary point k = (0.5, 0, 0.5), 0.12 eV further from the gap, is left out.", "Holes, at the zone-boundary point k = (0.5, 0, 0.5): the conductivity mass is 1.8, and α uses ⟨√m⟩² = 2.6, over 2 bands. Summed over the polar modes, α is 7.30, and with a mean phonon of 16 meV the length √(ħ/2mω) is 9.5 Å. The polaron is bound by 140 meV, and its mass is 62. With the band's anisotropy, the coupling adds to the polaron's mass, to first order, as α = 10.74 would in a round band. The bands' mixing, which is left out, would make the polaron heavier. By direction and band, the masses run from about 1.2 to 28 or more, so one mass stands for them only roughly. The polaron's binding and mass are unsure, since so strongly coupled a carrier may well trap itself and hop, which a large polaron's model doesn't describe. The conductivity mass and the polaron's mass are unsure, since they depend on how the band is interpolated and averaged between the calculated directions. None of these numbers for the holes counts as a value, since in r²SCAN+rVV10 another valley at a point near k = (0.11, 0, 0), or a flat stretch of the band, lies within 0.05 eV of their edge, and the model leaves that out.", "Each band within 0.12 eV of an edge is calculated out to 0.4 Å⁻¹ from it, and interpolated smoothly between the calculated directions. The conductivity mass is from the carriers' mean squared speed in those bands, by Boltzmann's weights. Their kT is set to two fifths of the phonons' energy, so that a parabolic band's current would be carried at that energy.", "For the coupling and the range of masses, a band is taken as a parabola in each direction, which understates α and the polaron's mass where it flattens further out. Where it doesn't reach the phonons' energy, the parabola is fitted where it comes nearest to that, and is rough. In the coupling, a split-off band counts by its Boltzmann factor at 300 K, or is left out if it's over 0.04 eV away and flat in some direction. A polaron's mass is the conductivity mass times the factor that Feynman's whole solution gives for the ellipsoid that best fits its band.", "The remaining notes are on the crystal's structure and ground state.", "The crystal lies 15 meV per atom above another structure of this formula, one from the Materials Project in space group Pnma too but with its atoms arranged differently.", "The ground state's band edges weren't searched for again with spin–orbit coupling, so its gap with that may be too wide."]}, "run_times": {"this_property": ["r²SCAN+rVV10 finite-difference Γ-point phonons with their ground state (20 atoms, 18 k-points): 5.4 min on 16 vCPUs (Intel Xeon).", "r²SCAN DFPT permittivity and Born charges with their ground state (20 atoms, 18 k-points, further k-points of its own for the field's response): 35 s on 16 vCPUs (AMD EPYC).", "r²SCAN+rVV10 single point with band energies, 6 runs (20 atoms, 18 k-points): from 11 s (bands at 4 k-points) to 58 s (bands at 56 k-points) on 16 vCPUs (Intel Xeon), summing to 2.7 min.", "r²SCAN+rVV10 single point with band energies (20 atoms, 18 k-points, bands at 169 k-points): 56 s on 16 vCPUs (Intel Xeon).", "Together these used 2.6 vCPU-hours."]}}